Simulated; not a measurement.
{"formula": "Ca2Pd3Al5", "space_group": "Ibam", "property": "optical response and colour of a metal", "method": {"name": "r²SCAN", "program": "dft", "known_error": "In our tests on 21 metals, its reflectance near 633 nm missed the measured one by 4 percentage points in the median, but by 19 to 28 in copper, TiN and AuAl₂, and in an earlier test by 38 in VN."}, "notes": ["The spectrum is that of independent particles, without local fields or spin–orbit coupling. The free electrons' damping isn't calculated, but taken as 0.1 eV. The transitions between bands are smeared by 0.1 eV, and their lifetimes, which would smooth peaks and dips, are left out.", "A reflectance is a flat surface's at normal incidence, and the colour is that of its mirror reflection in daylight. They and ε are means over polarisations. The film is free-standing and has that mean ε, and the sunlight is AM1.5G. The sphere is far smaller than the wavelength, and a value for a range is a mean over photon energy.", "The lowest plasmon is taken as the first energy at which ε₁ rises through zero with an ε₂ under 2, or under 5 if that zero is sharp. The strongest peak of energy loss can lie far higher. Over 8 eV ε₁ often grazes zero, so the plasmon can be many eV wide, and another zero could have counted. Its energy hasn't been tested against measurement."], "values": {"unscreened_plasma_energy_of_free_electrons_eV": 3.52, "least_unscreened_plasma_energy_over_polarisations_eV": 3.45, "polarisation_of_plasmon_and_onset": "none, as they are those of the mean ε", "lowest_plasmon_eV": 13.8, "interband_onset_eV": null, "reflectance_percent": {"450 nm": 46, "550 nm": 58, "633 nm": 66, "650 nm": 67}, "permittivity_at_633_nm": {"ε1": -10, "ε2": 14}, "interband_ε2": {"0.5 eV": 74, "0.75 eV": 51, "1 eV": 41, "1.25 eV": 30, "1.5 eV": 25, "2 eV": 13, "3 eV": 8.5, "5 eV": 6.3}, "plasmonic_quality_−ε1/ε2_at_633_nm": 0.74, "colour_CIELAB": {"L*": 81, "a*": 1, "b*": 12, "C*": 12}, "sunlight_absorbed_by_an_opaque_piece_percent": 36, "daylight_through_a_10_nm_film_percent": 36, "width_of_hyperbolic_range_eV": 0.0, "absorption_of_a_small_sphere_in_water_um2_per_um3": {"400 to 700 nm": 26, "700 to 1350 nm": 4.6}, "mean_interband_ε2_from_800_to_2500_nm": 42}, "structure": {"cell": {"a": 10.187, "b": 12.871, "c": 5.751}, "sites": [["Ca", "8j", 0.2234, 0.3524, 0], ["Pd", "4a", 0, 0, 0.25], ["Pd", "8j", 0.0914, 0.6443, 0], ["Al", "4b", 0.5, 0, 0.25], ["Al", "8g", 0, 0.2076, 0.25], ["Al", "8j", 0.1721, 0.089, 0]], "relaxed_in": "r²SCAN", "starting_structure": "a calculated one from the Alexandria database"}, "ground_state": {"method": "r²SCAN", "program": "dft", "energy_above_hull_meV_per_atom": 63, "magnetic_order": "none"}, "notes_on_the_results": {"notes": ["The free electrons' plasma energy is 3.52 eV (3.4 along a, 3.5 along b and 3.6 along c). With the transitions between bands, the lowest plasmon lies at 13.80 eV, where the mean ε₁ rises through zero and ε₂, with the free electrons' part, is 0.80.", "The mean ε₂ of the transitions between bands is already over 1 at 0.3 eV, the lowest energy that is looked at, so no onset is given. A clear window, in which it stays under 1 just above the plasmon, is looked for only where the plasmon lies under 5 eV.", "At 633 nm, depending on the polarisation, it reflects 67% along a, 68% along b and 63% along c, a contrast of 5 points.", "The absorption of a small sphere of it in water has no strong, clear peak between 0.5 and 5 eV, but rises to 83 μm² per μm³ by 5 eV. The sphere's plasmon needs ε₁ near −3.5 and a small ε₂.", "From 3.11 eV to 3.51 eV, ε₁ is negative for one polarisation and positive for another, and that is the widest of several such stretches. But to count as hyperbolic it has to be larger in size than ε₂ in both, and no such range is 0.05 eV wide. Within that stretch it comes nearest at 3.36 eV, where ε is 0.53 + 8.5i along a, −1.5 + 8.1i along b and −1.7 + 8.3i along c."]}, "run_times": {"this_property": ["r²SCAN single point with independent-particle optics (20 atoms, 192 k-points, 96-point k-mesh for the optics, 251 bands, k·p interpolation between the k-points): 75 s on 16 vCPUs (Intel Xeon)."]}}